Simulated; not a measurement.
{"formula": "Tl4Nb2O7", "space_group": "P-3m1", "property": "spin–orbit splittings at the band edges", "method": {"name": "r²SCAN with spin–orbit coupling", "program": "dft", "known_error": "In our tests on 11 semiconductors with no atom heavier than tellurium, r²SCAN's split-off energies were typically 5% under the measured ones (in Carrier and Wei, arXiv:cond-mat/0403409), while its gaps are usually too narrow, and its spin splittings have had only one test against measurement (Sakano et al., arXiv:1205.3005)."}, "notes": ["The bands, and so the gap, were made self-consistent with spin–orbit coupling, with no atom moved.", "The crystal has an inversion, which with time reversal keeps every level twofold, so no band's spins are split.", "The remaining notes are on the crystal's structure and ground state.", "The gap in r²SCAN+rVV10 is typically 20 to 30% too narrow, by our tests."], "values": {"r²SCAN_gap_without_the_coupling_eV": 2.67, "r²SCAN_gap_with_the_coupling_eV": 2.57, "valence_top_at": "Γ", "conduction_bottom_at": "K", "valence_spin_splitting_meV": 0, "valence_spin_splitting_coefficient_α_eV_Å": 0, "conduction_spin_splitting_meV": 0, "conduction_spin_splitting_coefficient_α_eV_Å": 0}, "structure": {"cell": {"a": 6.131, "c": 7.877}, "sites": [["Tl", "2d", "1/3", "2/3", 0.1034], ["Tl", "2d", "1/3", "2/3", 0.5726], ["Nb", "2c", 0, 0, 0.2443], ["O", "1a", 0, 0, 0], ["O", "6i", 0.1636, 0.8364, 0.3161]], "relaxed_in": "r²SCAN+rVV10", "starting_structure": "a calculated one, made by putting other elements into a structure from the Materials Project or the Crystallography Open Database and relaxing it with the learned potential PET-OMat"}, "ground_state": {"method": "r²SCAN+rVV10", "program": "dft", "energy_above_hull_meV_per_atom": 47, "magnetic_order": "none"}, "notes_on_the_results": {"notes": ["Without the coupling, neither edge is a threefold level that lies clear of the other bands, so no split-off energy is given."]}, "run_times": {"this_property": ["r²SCAN single point, 2 runs (13 atoms): 5 s (36 k-points) and 7 s (144 k-points) on 4 vCPUs.", "r²SCAN single point with band energies, 3 runs (13 atoms, 36 k-points): from 7 s (bands at 7 k-points) to 47 s (bands at 39 k-points) on 4 vCPUs, summing to 63 s.", "r²SCAN+SOC single point with band energies (13 atoms, 36 k-points, with a search for the band edges over many further k-points): 9 s on 16 vCPUs (AMD EPYC).", "Together these used 7.4 vCPU-minutes."]}}